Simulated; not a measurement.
{"formula": "Mg6AgZn", "space_group": "I4/mmm", "property": "Bader charges", "method": {"name": "r²SCAN, with Bader's analysis of the density", "program": "our DFT code", "known_error": "In our tests on over 100 crystals, our DFT code's and VASP's mean charges of an element differed by 0.01 e in the median, and by about 0.3 e at most, in perchlorates, where our DFT code's match a calculation with all the electrons."}, "notes": ["Sites are numbered by element in the order of the structure's list, and are given only where an element's atoms differ by 0.05 e or more.", "A Bader charge is not an oxidation state: in a salt it's usually smaller, and in an alloy it also counts how the atoms share the space.", "Our own script averages the atoms' charges, and gives any maximum of the density on a bond between two like atoms of a non-metal or metalloid to those atoms.", "Electrons between the atoms, as in an electride, count as an atom's unless the density has a maximum there."], "values": {"mean_charges_e": {"Mg": 0.71, "Ag": -2.39, "Zn": -1.87}, "charges_of_unlike_sites_e": {"Mg1": -0.4, "Mg2": 1.26}, "mean_basin_volumes_Å3": {"Mg": 15.1, "Ag": 37.6, "Zn": 32.4}}, "structure": {"cell": {"a": 4.686, "c": 14.643}, "sites": [["Mg", "4e", 0, 0, 0.2496], ["Mg", "8g", 0, 0.5, 0.1092], ["Ag", "2a", 0, 0, 0], ["Zn", "2b", 0, 0, 0.5]], "relaxed_in": "r²SCAN", "starting_structure": "a calculated one from the Alexandria database"}, "ground_state": {"method": "r²SCAN", "program": "our DFT code", "energy_above_hull_meV_per_atom": 42, "magnetic_order": "none"}, "run_times": {"this_property": ["Our DFT code, r²SCAN single point with Bader charges (8 atoms, 576 k-points): 19 s on 4 vCPUs (AMD EPYC)."]}}